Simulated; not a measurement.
{"formula": "GeAt4O12", "space_group": "P-1", "property": "point defect", "of": {"defect": "Tb on At's site", "site": ["At", "2i", 0.0113, 0.7181, 0.3345]}, "method": {"name": "r²SCAN supercell at one k-point, searched from several starting structures in PBEsol, relaxed in VASP, given its energies by single points in our DFT code, corrected for its size, and set against HSE06's band edges, with the 4f electrons of Tb held in the core, as many as Tb³⁺ has", "program": "VASP 6.6.1 for the supercells' structures, with our DFT code for their energies, our DFT code for the band edges and the permittivity, and pydefect 0.10.1 for the correction", "known_error": "This sort of defect wasn't checked systematically, but donors' levels deeper than 0.1 eV were 0.4 eV from measured ones on average, and anion vacancies' 0.6 eV; any level at which the 4f shell of Tb gains or loses an electron is missing, and so is any charge that needs one; formation energies were 0.5 eV off for Schottky and Frenkel pairs, nearly all in halides, and a like calculation of neutral oxygen vacancies was 0.8 eV off. All those tests but the oxygen vacancies' had VASP's energies for the supercells, and not our DFT code's. The cells weren't relaxed again in our DFT code, which would usually change the energies only slightly."}, "notes": ["Charges from 0 to −2 were calculated, in a supercell of 68 atoms whose images lie 10.1 Å apart. There, at one mean-value k-point, away from Γ, VASP relaxed twelve defect structures with PBEsol, and then, with r²SCAN, the best at each charge that the defect held. A relaxation stops, often at its first step in the second functional, once it is predicted to gain under 4 meV more in the first or 8 meV in the second, and that gain is counted. One that runs out of steps may have up to 50 meV left. The size correction (after Kumagai and Oba) uses a static permittivity of 14 to 34 by axis. Of two sites it is on the one that is lowest at a charge of −2, by 0.09 eV in PBEsol. Its other charges were started only there, and on another site its levels may differ.", "This Tb has no valence electron left to give once the defect's charge is −2, so at 0 the further holes are on the host's atoms. Only the nearest neighbours are listed, so longer bonds may be left out. HSE06 often makes so wide a gap too narrow, by a few tenths of an eV or, in the widest, by over 2 eV, so levels may lie further from one edge or both than is given, and one just inside the true gap may be missed. The edges' error also passes into the formation energies of charged states, and of those with a shallow or localised carrier.", "The remaining notes are on the crystal's structure and ground state.", "Nearly all the compounds of At from which the hull is built are copies of like elements' compounds, so a missing competing phase is likelier than usual.", "Spin–orbit coupling, left out unless a result names it, is strong in At. In our r²SCAN tests it raised four astatides' formation energies by 0.2 eV per At atom, lowered KAtF₄'s by as much, and narrowed the astatides' gaps by up to 0.9 eV.", "The gap in r²SCAN is typically 20 to 30% too narrow, by our tests.", "With spin–orbit coupling a gap in r²SCAN is usually too narrow, so it needn't be nearer the real one than the gap without."], "caution": "Some of these results are doubtful; see the notes after them.", "values": {"host_band_gap_eV": 3.3, "stable_charges": [0, -2], "further_charges_may_be_stable": true, "transition_levels": [{"charges": "0/-2", "above_valence_band_eV": 1.4, "below_conduction_band_eV": 1.91}], "formation_energy_with_fermi_level_at_valence_band_top_eV": {"0": 2.65, "-2": 5.44}, "formation_energy_with_fermi_level_in_mid_gap_eV": 2.14, "growth_for_these_energies": {"chemical_potentials_from_elements_at_0_K_eV": {"Tb": -10.1, "At": 0.0}, "in_equilibrium_with": ["the phases into which the crystal would decompose, in its place", "elemental At", "solid At₂O₅ (structure by analogy)", "solid TbAt₃O₉ (structure by analogy)"]}}, "structure": {"cell": {"a": 5.065, "b": 6.019, "c": 8.132, "alpha": 88.39, "beta": 87.1, "gamma": 89.83}, "sites": [["Ge", "1a", 0, 0, 0], ["At", "2i", 0.0113, 0.7181, 0.3345], ["At", "2i", 0.4894, 0.7794, 0.728], ["O", "2i", 0.1593, 0.2391, 0.8773], ["O", "2i", 0.1894, 0.0426, 0.1934], ["O", "2i", 0.179, 0.5712, 0.6087], ["O", "2i", 0.2694, 0.1092, 0.5484], ["O", "2i", 0.2723, 0.8001, 0.9319], ["O", "2i", 0.3437, 0.4954, 0.2167]], "relaxed_in": "r²SCAN", "starting_structure": "a guess, made by putting other elements into another crystal's structure, with its cell estimated from like compounds, by learned potentials and a fit to DFT's volumes"}, "ground_state": {"method": "r²SCAN", "program": "our DFT code", "energy_above_hull_meV_per_atom": 58, "magnetic_order": "none"}, "notes_on_the_results": {"notes": ["Aligned by the mean electrostatic potential, HSE06's valence-band top lies 0.57 eV below r²SCAN's, and its conduction-band bottom 0.25 eV above r²SCAN's, whose gap is 2.48 eV with the supercell's settings. These values leave out spin–orbit coupling, which narrows the ground state's gap by 0.44 eV. Unless it is said below, a deep level stays put while those edges move, so its depth changes by that edge's shift.", "The formation energies and levels are from single points in our DFT code with r²SCAN, at the same k-point, on the structures that VASP relaxed: the perfect cell's and the defect's at charges of 0, −1 and −2, and also as the trapped hole distorts it. The elements' energies are our DFT code's too, as the chemical potentials are. The structures, the spins, the orbitals that decide which states count and the relaxation that follows a capture are VASP's. So are r²SCAN's own gap and band edges above. Our DFT code holds the 4f electrons of Tb in the core too, with an f projector that was set by agreement with VASP.", "The level (0/−2) takes more than one electron at once (negative U), and there the charge −1 lies 0.16 eV higher with its hole self-trapped (and its self-interaction taken out).", "At a charge of −2, it has 6 O at 2.19 to 2.47 Å, where At had 6 O at 1.98 to 2.56 Å. At a charge of 0, it has 7 O at 2.19 to 2.56 Å, where At had 5 O at 1.98 to 2.39 Å, and lies 0.4 Å off the site, and one O atom has moved 1.3 Å off its site, and two O have formed a bond of 1.47 Å.", "By these energies the crystal can't form from O₂ at 1000 K and 1 bar (−1.10 eV for O), so, of the growths that its competing phases allow, the one that needs the least of that gas is taken, whether or not it is the best. The competing phases have Tb only as trivalent, so a real phase with another valence could raise the defect's least cost. These energies put the crystal 58 meV per atom above its competing phases of other formulas, so it is taken as level with them, which narrows the chemical potentials' range or fixes them.", "The following capture's numbers are only for information, and aren't settled, since one of its two states is never stable. At a charge of −1 the defect can capture an electron from the conduction-band bottom, which frees 2.07 eV. The atoms then move, by 7.4 amu^½ Å in mass-weighted distance, and give 1.20 eV to phonons, so the emission peaks at 0.87 eV. Of that relaxation, 0.33 eV is the correction for the cell's size, mostly for the ions' polarisation beyond it. The motion and its forces are only those within the cell. By the forces that set off that motion, the phonons' mean energy is 48 meV, and so the Huang–Rhys factor is 25. That makes the band 0.57 eV wide at half its height in the cold, and 0.66 eV at 300 K. The two states' parabolas cross 0.16 eV up, which is the classical barrier to capture without light. Any error in HSE06's gap passes into these energies. This capture is at the level (−1/−2), 1.23 eV above the valence-band top and 2.07 eV below the conduction-band bottom. That isn't among the levels above, since the state at a charge of −1 misses being stable by 0.16 eV where it comes nearest. In that state the hole traps itself. 75% of its orbital is on one O, with 14% on another O nearby. The first O's bond to Ge, of 1.82 Å, lengthens by 0.01 Å, its bond to Tb, of 2.19 Å, lengthens by 0.14 Å, and its bond to At, of 2.54 Å, lengthens by 0.76 Å. The O moves 0.58 Å relative to those neighbours.", "The 4f electrons of Tb are held in the core, so any band edge, level or trapping that they would bring is left out. No run was made at a positive charge, since the search stops where PBEsol shows no level of the defect's own for more holes, so such a state isn't ruled out.", "With the Fermi level at the valence-band top, the formation energy is 4.21 eV at a charge of −1. By these runs that charge is never stable.", "With the Fermi level less than 0.58 eV below the conduction-band bottom its energy is below zero, so it would form until it had pushed the Fermi level back. No growth is in equilibrium with so unstable a crystal. Its own atoms' chemical potentials are on average 0.06 eV higher than those that are used, and one element's may be many times that, which would shift the formation energies, but not the levels."]}, "run_times": {"this_property": ["Our DFT code, r²SCAN single point, 2 runs: 19 s (17 atoms, 40 k-points) and 99 s (68 atoms, 1 k-point) on 4 vCPUs (Intel Xeon).", "Our DFT code, r²SCAN single point, 4 runs (68 atoms, 1 k-point): from 31 s (charged cell) to 60 s (spin-polarised, charged cell) on 16 vCPUs (Intel Xeon), summing to 2.6 min.", "Our DFT code, HSE06 single point with band energies (17 atoms, 40 k-points, bands at 2 k-points): 2.3 min on 16 vCPUs (Intel Xeon).", "Our DFT code, r²SCAN single point with band energies (17 atoms, 80 k-points, bands at 4 k-points): 17 s on 16 vCPUs (Intel Xeon).", "Our DFT code, r²SCAN single point with band energies (17 atoms, 80 k-points, bands at 14 k-points): 80 s on 4 vCPUs (Intel Xeon).", "Our DFT code, r²SCAN DFPT Γ-point phonons, permittivity and Born charges with their ground state (17 atoms, 72 k-points, 384-point k-mesh for the field's response in a reduced basis): 45 min on 16 vCPUs (Intel Xeon).", "pydefect, finite-size charge corrections, 18 runs: 2 to 5 s each on 4 vCPUs, summing to 48 s.", "Its runs, timed or not, include those on the perfect crystal, and any on an element, but not those behind its hull of competing phases."]}}